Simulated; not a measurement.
{"formula": "CdSnAs2", "space_group": "I-42d", "property": "sound speeds, the Debye temperature, and rough estimates of the thermal conductivity", "method": {"name": "Christoffel's equation for sound, starting from the crystal as relaxed in BLYP", "program": "dft", "run_in": "BLYP", "by_quantity": ["Debye temperature, longitudinal speed of sound, transverse speed of sound: BLYP, from the elastic constants"], "in_general": "The elastic constants, from strained cells in the ground state's own method, give the speeds and the Debye temperature. Cahill's model gives the conductivity of a glass, and Slack's formula a rough one for the crystal, with no scattering calculated and the anharmonicity guessed from Poisson's ratio. In our test on 51 measured crystals, with r²SCAN's elastic constants, Slack's was typically off by a factor of 2.6, either way. The ground state's own program gives the stresses. Our own scripts fit the elastic constants to them, and apply the published formulas."}, "structure": {"cell": {"a": 6.346, "c": 12.464}, "sites": [["Cd", "4a", 0, 0, 0], ["Sn", "4b", 0, 0, 0.5], ["As", "8d", 0.2536, 0.25, 0.125]], "relaxed_in": "BLYP", "starting_structure": "a calculated one from the Materials Project"}, "values": {"longitudinal_sound_speed_of_a_polycrystal_in_km/s": 3.66, "shear_sound_speed_of_a_polycrystal_in_km/s": 2.07, "Debye_mean_of_the_sound_speeds_in_km/s": 2.28, "highest_sound_speed_in_any_direction_in_km/s": 3.9, "lowest_sound_speed_in_any_direction_in_km/s": 1.68, "acoustic_impedance_of_a_polycrystal_in_MRayl": 18.5, "Debye_temperature_from_the_elastic_constants_in_K": 215, "least_lattice_thermal_conductivity_at_300_K_by_Cahill's_model_in_W/(m_K)": 0.42, "lattice_thermal_conductivity_at_300_K_by_Slack's_formula_in_W/(m_K)": 3.2}, "notes_on_the_results": {"notes": ["Sound, from the elastic constants by the DFT code's BLYP: in a polycrystal 3.66 km/s lengthwise and 2.07 in shear, from a bulk modulus of 38.7 GPa, a shear modulus of 21.6 GPa and a density of 5.04 g/cm³. Its acoustic impedance is 18.5 MRayl.", "The three waves' speeds in km/s are 3.40, 2.39 and 2.35 along a; 3.37, 2.39 and 2.39 along c. Over all directions they range from 1.68 to 3.90.", "Debye temperature: 215 K, from a mean speed of 2.28 km/s, which is over the single crystal's directions and weights the slowest waves most.", "Cahill's model gives 0.42 W/(m K) at 300 K for the conductivity that its lattice would have as a glass, which is roughly the least that it could have.", "Slack's formula gives 3.2 W/(m K) at 300 K, for 8 atoms in the primitive cell and a Grüneisen parameter of 1.57, which is only guessed from Poisson's ratio, 0.26. No scattering of phonons was calculated."]}, "run_times": {"this_calculation": ["BLYP relaxation in a fixed cell for the elastic constants, 4 runs (8 atoms, 11×11×11 k-mesh, 5 steps): 55 s to 1.7 min each on 16 vCPUs (AMD EPYC), summing to 5.3 min."]}}